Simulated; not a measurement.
{"material": "amorphous Al₀.₇Ca₀.₃O₁.₃₅ on 4H-SiC", "family": "amorphous insulators on GaN and silicon carbide", "design": {"channel": "4H-SiC", "host": "Al", "guest": "Ca", "share": 0.3, "nitrogen": 0}, "what": "one cell of amorphous Al₀.₇Ca₀.₃O₁.₃₅", "formula": "Al36Ca15O69", "method": "Quenched from the melt with the learned potential PET-MAD, which also gave the vibrations, and relaxed with its cell in r²SCAN (our DFT code). The gap with vibrations is from one snapshot, so its difference from the gap at rest is noisy. A gap is at Γ. It passes over one filled level for every 20 anions, and up to as many empty ones that are spread over fewer than ten atoms. Our DFT code is version 0.2.0, and VASP is version 6.6.1, in our patched build r10. PET-MAD gives forces in two ways, as the gradient of its energy and by a quicker direct prediction, which needn't agree with it. This cell was quenched with the gradient, and the glasses in the method's own check against measurements with the direct forces. The optical permittivity is from r²SCAN in VASP.", "check_against_measurements": {"summary": "Barriers for holes were compared with 18 photoemission values from three groups, mostly of simple oxides on GaN. A change of insulator within one group's values was 0.63 eV off, against 1.03 eV for predicting no change, but among the metal oxides alone it was hardly better than predicting no change. Barriers for electrons failed the same check (1.6 eV off, no better than no change), and oxynitrides, the interface's own dipole and the other properties are unchecked.", "properties": {"barrier for holes": {"bar": "missed, with an error in a change of 0.63 eV, where 0.5 was allowed and predicting no change gives 1.03", "least_change_taken_as_resolved": "0.65 eV"}}, "failed": {"barrier for electrons": "an error in a change of 1.63 eV, against a bar of 0.50 and 1.60 for predicting no change"}}, "known_limit": "Against 12 measured cases on GaN and SiC, ten of this method's conduction edges were within about 0.8 eV, as often high as low. MgO's was about 3 eV too low, and that of an oxide of Al and Ti 1.5 eV too high. So a change in the barrier for electrons between insulators was no better than predicting none.", "caveats": ["By our own rule, a cell is partly crystallised if its cations' strongest Bragg peak is over half a perfect crystal's. Glassy ones have 0.15 to 0.4 of it, and some lie between.", "The hybrid's gaps of these glasses can miss those of real films by about 2 eV either way. Silica's is 9.9 eV against a measured 8.9 (Afanas'ev and Stesmans, 2000), and MgO's barriers on GaN are 2.3 eV for holes and 0.1 for electrons, against a measured 1.2 and 2.8 (Supardan and colleagues, 2019)."], "quench_ps": 13.8, "partly_crystallised": false, "density_g_cm3": 2.724, "optical_permittivity_zz": 2.624, "gap_ev": {"r2scan": 4.186, "hse06": 5.214, "dielectric_dependent_pbe0": 7.2, "dielectric_dependent_pbe0_with_vibrations": 7.07}, "cations": {"Al": {"anions_around": 4.139, "median_bond_angstrom": 1.767}, "Ca": {"anions_around": 5.467, "median_bond_angstrom": 2.386}}, "largest_force_left_ev_angstrom": 0.03, "structure_from_learned_potential": {"lattice_angstrom": [[11.806, 0.0, 0.0], [0.0, 11.806, 0.0], [0.0, 0.0, 11.806]], "sites_fractional": [["Ca", 0.0896, 0.1314, 0.2706], ["Al", 0.9302, 0.1094, 0.8265], ["Ca", 0.9651, 0.8589, 0.72], ["Al", 0.3867, 0.9722, 0.3534], ["Ca", 0.2223, 0.7724, 0.1861], ["O", 0.4395, 0.0824, 0.2736], ["O", 0.0176, 0.0035, 0.887], ["O", 0.6733, 0.0065, 0.5351], ["O", 0.152, 0.5216, 0.5781], ["Al", 0.9876, 0.6487, 0.2946], ["O", 0.7714, 0.5887, 0.5061], ["Al", 0.4959, 0.1616, 0.7513], ["O", 0.2476, 0.3534, 0.4467], ["O", 0.9107, 0.5175, 0.2991], ["Al", 0.0708, 0.2366, 0.6247], ["Al", 0.6442, 0.8694, 0.4427], ["O", 0.031, 0.9468, 0.3902], ["Al", 0.8897, 0.2635, 0.4529], ["O", 0.6221, 0.1808, 0.4023], ["Al", 0.4767, 0.7809, 0.9948], ["O", 0.0887, 0.7378, 0.8999], ["O", 0.4244, 0.6382, 0.2029], ["O", 0.5971, 0.4079, 0.5691], ["O", 0.7767, 0.5703, 0.9094], ["O", 0.4962, 0.8534, 0.869], ["O", 0.2537, 0.5983, 0.7977], ["Al", 0.4259, 0.9543, 0.7905], ["O", 0.1449, 0.4592, 0.2659], ["Ca", 0.1829, 0.0701, 0.801], ["O", 0.9962, 0.0788, 0.1219], ["O", 0.6038, 0.4808, 0.2599], ["O", 0.6457, 0.7804, 0.5639], ["Al", 0.8505, 0.5656, 0.7826], ["O", 0.2677, 0.8844, 0.8135], ["O", 0.3826, 0.4115, 0.2492], ["O", 0.5013, 0.9395, 0.4514], ["O", 0.8658, 0.0333, 0.7146], ["O", 0.8495, 0.1985, 0.9119], ["Al", 0.5697, 0.1448, 0.2647], ["Al", 0.2416, 0.4088, 0.5857], ["O", 0.2626, 0.0133, 0.424], ["Ca", 0.7405, 0.8462, 0.1676], ["Ca", 0.0463, 0.4567, 0.433], ["Al", 0.4668, 0.5264, 0.2907], ["Al", 0.3801, 0.5453, 0.7497], ["Ca", 0.7338, 0.6101, 0.311], ["Al", 0.0117, 0.9583, 0.0339], ["Al", 0.2509, 0.3683, 0.3018], ["Ca", 0.3031, 0.1821, 0.5115], ["O", 0.1728, 0.4863, 0.0116], ["O", 0.5546, 0.6585, 0.9592], ["O", 0.4455, 0.481, 0.861], ["O", 0.9566, 0.2835, 0.3196], ["Al", 0.7462, 0.4556, 0.563], ["O", 0.6127, 0.4309, 0.0213], ["O", 0.3677, 0.8389, 0.2936], ["Al", 0.734, 0.0708, 0.3851], ["Al", 0.9083, 0.8634, 0.401], ["O", 0.845, 0.1222, 0.4737], ["O", 0.6011, 0.7689, 0.3337], ["O", 0.8105, 0.6996, 0.7243], ["O", 0.7689, 0.9234, 0.3677], ["Al", 0.3886, 0.284, 0.1605], ["Al", 0.2092, 0.8164, 0.9383], ["O", 0.5404, 0.8384, 0.1153], ["Al", 0.0959, 0.5003, 0.1333], ["Al", 0.6286, 0.2617, 0.5301], ["O", 0.0617, 0.6469, 0.1637], ["O", 0.5512, 0.2661, 0.8382], ["O", 0.7947, 0.4549, 0.7018], ["O", 0.3883, 0.3313, 0.0236], ["Ca", 0.8283, 0.1578, 0.0986], ["O", 0.0345, 0.1987, 0.7646], ["Ca", 0.4443, 0.7473, 0.5081], ["O", 0.8927, 0.8691, 0.0505], ["Al", 0.1272, 0.9974, 0.491], ["Al", 0.4882, 0.5064, 0.5645], ["O", 0.0736, 0.6591, 0.4142], ["Ca", 0.6107, 0.7232, 0.7787], ["Ca", 0.924, 0.6851, 0.0183], ["O", 0.3258, 0.7513, 0.0119], ["O", 0.3708, 0.0966, 0.8064], ["Al", 0.4877, 0.7707, 0.2346], ["O", 0.1508, 0.897, 0.052], ["Al", 0.1394, 0.6664, 0.5479], ["Al", 0.7779, 0.0838, 0.6115], ["O", 0.5404, 0.2597, 0.1764], ["Al", 0.1096, 0.6332, 0.7952], ["O", 0.743, 0.6505, 0.1201], ["Al", 0.9012, 0.3877, 0.2224], ["O", 0.8865, 0.7549, 0.3002], ["O", 0.3987, 0.9176, 0.6426], ["O", 0.4586, 0.5647, 0.434], ["O", 0.0759, 0.7136, 0.6733], ["Al", 0.6698, 0.5801, 0.0112], ["O", 0.1033, 0.1417, 0.5131], ["O", 0.3737, 0.4442, 0.6354], ["Al", 0.636, 0.3767, 0.1619], ["O", 0.2584, 0.2389, 0.2269], ["O", 0.4853, 0.6214, 0.666], ["O", 0.708, 0.2088, 0.6473], ["O", 0.7736, 0.3296, 0.1757], ["Ca", 0.7345, 0.3084, 0.8096], ["O", 0.8851, 0.8183, 0.5398], ["O", 0.9935, 0.5391, 0.8215], ["Al", 0.5248, 0.0125, 0.587], ["O", 0.4881, 0.1714, 0.5919], ["O", 0.2079, 0.2848, 0.6574], ["Al", 0.4975, 0.3664, 0.9329], ["O", 0.7648, 0.3421, 0.4687], ["Ca", 0.346, 0.5483, 0.0112], ["O", 0.263, 0.7498, 0.558], ["Al", 0.2568, 0.8572, 0.6604], ["O", 0.7007, 0.0783, 0.2336], ["Ca", 0.047, 0.3795, 0.9173], ["Al", 0.7829, 0.7185, 0.5785], ["O", 0.9793, 0.4121, 0.0984], ["O", 0.1426, 0.9493, 0.6324], ["O", 0.5589, 0.0246, 0.7351], ["O", 0.9762, 0.3248, 0.5556]]}, "structure_after_r2scan": {"lattice_angstrom": [[11.644, -0.203, -0.033], [-0.203, 12.059, -0.213], [-0.033, -0.213, 11.627]], "sites_fractional": [["Ca", 0.0826, 0.1309, 0.2757], ["Al", 0.9326, 0.1113, 0.8249], ["Ca", 0.9678, 0.8622, 0.7214], ["Al", 0.39, 0.9633, 0.3542], ["Ca", 0.2051, 0.7904, 0.1927], ["O", 0.4375, 0.0715, 0.2727], ["O", 0.0151, 0.0073, 0.8875], ["O", 0.6762, 0.0077, 0.5336], ["O", 0.1525, 0.521, 0.581], ["Al", 0.9857, 0.6447, 0.2976], ["O", 0.7614, 0.5905, 0.5061], ["Al", 0.4993, 0.1635, 0.7523], ["O", 0.2449, 0.3539, 0.4419], ["O", 0.9055, 0.5156, 0.2973], ["Al", 0.0757, 0.231, 0.622], ["Al", 0.6477, 0.8687, 0.4482], ["O", 0.036, 0.9399, 0.3858], ["Al", 0.889, 0.2651, 0.4487], ["O", 0.622, 0.1757, 0.4016], ["Al", 0.4784, 0.7894, 0.9976], ["O", 0.091, 0.7417, 0.9098], ["O", 0.4358, 0.6293, 0.1996], ["O", 0.5937, 0.4044, 0.5647], ["O", 0.7656, 0.5662, 0.9053], ["O", 0.5028, 0.8635, 0.8753], ["O", 0.2583, 0.6097, 0.8015], ["Al", 0.4328, 0.9597, 0.7964], ["O", 0.1436, 0.4577, 0.2628], ["Ca", 0.1882, 0.075, 0.809], ["O", 0.9834, 0.0743, 0.1268], ["O", 0.6057, 0.473, 0.2679], ["O", 0.6484, 0.7859, 0.5723], ["Al", 0.8485, 0.5688, 0.782], ["O", 0.2699, 0.8898, 0.8187], ["O", 0.38, 0.4086, 0.2383], ["O", 0.5037, 0.9333, 0.4521], ["O", 0.8702, 0.0344, 0.7077], ["O", 0.8505, 0.2003, 0.9082], ["Al", 0.5668, 0.1406, 0.2608], ["Al", 0.2391, 0.4089, 0.5839], ["O", 0.2696, 0.0073, 0.429], ["Ca", 0.7434, 0.8439, 0.1671], ["Ca", 0.0445, 0.4563, 0.4312], ["Al", 0.4681, 0.5212, 0.2892], ["Al", 0.3811, 0.5479, 0.7541], ["Ca", 0.7305, 0.6123, 0.3086], ["Al", 0.0071, 0.9591, 0.0334], ["Al", 0.2471, 0.3673, 0.2954], ["Ca", 0.3084, 0.1863, 0.499], ["O", 0.1775, 0.4889, 0.0094], ["O", 0.5465, 0.6646, 0.9556], ["O", 0.4329, 0.4769, 0.8662], ["O", 0.9536, 0.2872, 0.3129], ["Al", 0.7434, 0.4578, 0.5571], ["O", 0.5974, 0.436, 0.0267], ["O", 0.3663, 0.8294, 0.2943], ["Al", 0.732, 0.0667, 0.3812], ["Al", 0.9085, 0.8612, 0.3999], ["O", 0.8474, 0.1253, 0.4673], ["O", 0.6001, 0.7629, 0.342], ["O", 0.8126, 0.7005, 0.7277], ["O", 0.771, 0.922, 0.3651], ["Al", 0.3832, 0.2769, 0.1536], ["Al", 0.2118, 0.8263, 0.9445], ["O", 0.546, 0.8375, 0.1238], ["Al", 0.0972, 0.5024, 0.1307], ["Al", 0.6302, 0.2605, 0.5301], ["O", 0.0625, 0.6448, 0.1661], ["O", 0.5552, 0.275, 0.8338], ["O", 0.7991, 0.457, 0.6949], ["O", 0.3801, 0.3035, 0.0117], ["Ca", 0.8211, 0.1557, 0.0933], ["O", 0.0418, 0.1979, 0.7654], ["Ca", 0.4473, 0.742, 0.5107], ["O", 0.8922, 0.8618, 0.0446], ["Al", 0.1322, 0.9936, 0.4916], ["Al", 0.4901, 0.5057, 0.5652], ["O", 0.0718, 0.6538, 0.4194], ["Ca", 0.6143, 0.7344, 0.7797], ["Ca", 0.9224, 0.6816, 0.019], ["O", 0.326, 0.7646, 0.0211], ["O", 0.3766, 0.0969, 0.8121], ["Al", 0.4887, 0.7639, 0.2371], ["O", 0.1501, 0.9098, 0.0565], ["Al", 0.1406, 0.6628, 0.554], ["Al", 0.7826, 0.0897, 0.6089], ["O", 0.5356, 0.2544, 0.1773], ["Al", 0.1115, 0.6391, 0.8017], ["O", 0.7358, 0.6519, 0.119], ["Al", 0.8982, 0.3873, 0.2157], ["O", 0.8878, 0.7503, 0.2986], ["O", 0.4041, 0.9171, 0.6467], ["O", 0.4562, 0.561, 0.435], ["O", 0.0756, 0.7142, 0.6792], ["Al", 0.6576, 0.5815, 0.0083], ["O", 0.1079, 0.1354, 0.5086], ["O", 0.3724, 0.4484, 0.6361], ["Al", 0.6309, 0.3739, 0.1612], ["O", 0.2535, 0.2344, 0.2266], ["O", 0.4925, 0.6195, 0.6715], ["O", 0.7142, 0.2123, 0.6456], ["O", 0.7688, 0.3267, 0.1651], ["Ca", 0.7415, 0.3169, 0.8113], ["O", 0.8855, 0.8165, 0.5387], ["O", 0.9916, 0.5458, 0.8283], ["Al", 0.5262, 0.012, 0.5885], ["O", 0.4891, 0.1667, 0.5919], ["O", 0.2135, 0.2858, 0.6535], ["Al", 0.4863, 0.3643, 0.9306], ["O", 0.7668, 0.3426, 0.4663], ["Ca", 0.3484, 0.5672, 0.0142], ["O", 0.2651, 0.7492, 0.5618], ["Al", 0.2589, 0.8595, 0.6631], ["O", 0.6976, 0.0737, 0.2293], ["Ca", 0.0514, 0.3828, 0.9091], ["Al", 0.7822, 0.7186, 0.5808], ["O", 0.9772, 0.4145, 0.0912], ["O", 0.1448, 0.9482, 0.6343], ["O", 0.5659, 0.0322, 0.7384], ["O", 0.9849, 0.3187, 0.5531]]}, "run_times": ["r²SCAN and HSE06 on the channel's crystal in our DFT code (8 atoms): 8 s on 16 vCPUs (Intel Xeon).", "melt and quench of the insulator on the channel with PET-MAD, 10 runs (293 atoms): 1,197 to 1,893 s each on 16 vCPUs (AMD EPYC).", "r²SCAN relaxation of the stack in our DFT code, 10 runs (389 atoms): 230 to 676 s each on 16 vCPUs (Intel Xeon).", "melt, quench and vibrations of the glass with PET-MAD, on its energy's gradient, 6 runs (120 atoms): 6,533 to 6,883 s each on 4 vCPUs (AMD EPYC).", "r²SCAN relaxation of the glass in our DFT code, 6 runs (120 atoms): 130 to 275 s each on 16 vCPUs (AMD EPYC, Intel Xeon).", "levels of the glass in our DFT code, once with HSE06 and twice with dielectric-dependent PBE0, 6 runs (120 atoms): 269 to 427 s each on 16 vCPUs (AMD EPYC, Intel Xeon)."]}